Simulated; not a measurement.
{"formula": "CaAl2O4", "space_group": "P6_3", "property": "pair of antisites", "of": {"defect": "Al and Ca on each other's sites", "charge": 0}, "method": {"name": "r²SCAN supercell, relaxed in a fixed cell", "program": "dft", "known_error": "It wasn't checked against measurement; in seven tests a larger cell changed it by up to 0.34 eV, and may change it by more where the two atoms aren't neighbours or leave their sites."}, "notes": ["Only the neutral defect was calculated, though in a crystal with a gap a charged one may cost less.", "An element's sites are numbered in the order in which the structure lists them.", "The remaining notes are on the crystal's structure and ground state.", "A real form can lie above another if it is made at high pressure or temperature. DFT can also misrank two forms, as r²SCAN puts rutile above anatase, and hcp Co above bcc.", "The gap in r²SCAN is typically 20 to 30% too narrow, by our tests."], "caution": "The crystal's structure or ground state is in some doubt; see the notes after the results.", "values": {"energy_to_exchange_two_nearby_atoms_eV": null}, "structure": {"cell": {"a": 8.745, "c": 8.094}, "sites": [["Ca", "2a", 0, 0, 0], ["Ca", "2b", "1/3", "2/3", 0.0031], ["Ca", "2b", "1/3", "2/3", 0.5708], ["Al", "6c", 0.0207, 0.3392, 0.705], ["Al", "6c", 0.0278, 0.3419, 0.3118], ["O", "6c", 0.0984, 0.553, 0.787], ["O", "6c", 0.111, 0.2244, 0.8033], ["O", "6c", 0.1216, 0.3837, 0.5092], ["O", "6c", 0.2081, 0.7909, 0.1768]], "relaxed_in": "r²SCAN", "starting_structure": "a calculated one from the Materials Project"}, "ground_state": {"method": "r²SCAN", "program": "dft", "energy_above_hull_meV_per_atom": 20, "magnetic_order": "none"}, "notes_on_the_results": {"notes": ["Its energy isn't settled. Of the 64 atoms over 5.1 Å away, it moves 1 by more than the 0.5 Å that is allowed. The largest such move is O's 0.57 Å, so the supercell may be too small for it, or the crystal unstable. In a supercell of 126 atoms that repeats every 11.9 Å, the calculation gave 2.88 eV for the exchange of Al2–Ca3 (3.47 Å). A lone swap's energy in this crystal may be very different, so nothing here counts as a value. A learned potential (PET-OMat) gave DFT its first guess.", "The remaining notes are on the crystal's structure and ground state.", "The crystal lies 20 meV per atom above another structure of this formula, one from the Materials Project in space group P2_1/m."]}, "run_times": {"this_property": ["The learned potential PET-OMat, relaxations of a supercell with an antisite pair (126 atoms, 10 defect positions): 2.2 min on 16 vCPUs (Intel Xeon).", "r²SCAN relaxation in a fixed cell, 4 runs (126 atoms, 4 k-points): from 41 s (5 steps) to 77 s (7 steps) on 16 vCPUs (AMD EPYC), summing to 3.5 min.", "r²SCAN single point, 8 runs: from 21 s (42 atoms, 81 k-points) to 85 s (126 atoms, 3×3×3 k-mesh) on 16 vCPUs (AMD EPYC), summing to 7.0 min.", "r²SCAN single point (42 atoms, 12 k-points): 23 s on 4 vCPUs (AMD EPYC).", "Together these used 3.4 vCPU-hours.", "Its runs, timed or not, include those on the perfect crystal."]}}